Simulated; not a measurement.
{"formula": "KMgI2Cl", "space_group": "P2_1/m", "property": "Bader charges", "method": {"name": "r²SCAN+rVV10, with Bader's analysis of the density", "program": "our DFT code", "known_error": "In our tests on over 100 crystals, our DFT code's and VASP's mean charges of an element differed by 0.01 e in the median, and by about 0.3 e at most, in perchlorates, where our DFT code's match a calculation with all the electrons."}, "notes": ["A Bader charge is not an oxidation state: in a salt it's usually smaller, and in an alloy it also counts how the atoms share the space.", "Our own script averages the atoms' charges, and gives any maximum of the density on a bond between two like atoms of a non-metal or metalloid to those atoms.", "The values leave out spin–orbit coupling.", "The remaining notes are on the crystal's structure and ground state.", "The gap of a halide in r²SCAN+rVV10 is typically 25 to 35% too narrow, by our tests.", "With spin–orbit coupling a gap in r²SCAN+rVV10 is usually too narrow, so it needn't be nearer the real one than the gap without."], "caution": "The crystal's structure or ground state is in some doubt; see the notes after the results.", "structure": {"cell": {"a": 8.666, "b": 4.357, "c": 9.172, "beta": 103.06}, "sites": [["K", "2e", 0.179, 0.25, 0.3567], ["Mg", "2e", 0.3368, 0.25, 0.8241], ["I", "2e", 0.5977, 0.25, 0.3656], ["I", "2e", 0.6904, 0.25, -0.0427], ["Cl", "2e", 0.0657, 0.25, 0.7015]], "relaxed_in": "r²SCAN+rVV10", "starting_structure": "a calculated one from the Alexandria database"}, "values": {"mean_charges_e": {"K": 0.85, "Mg": 1.7, "I": -0.84, "Cl": -0.87}, "mean_basin_volumes_Å3": {"K": 22.2, "Mg": 6.4, "I": 49.5, "Cl": 36.5}}, "ground_state": {"method": "r²SCAN+rVV10", "program": "our DFT code", "energy_above_hull_meV_per_atom": 62, "magnetic_order": "none"}, "notes_on_the_results": {"notes": ["The basins leave out 3% of the cell, where the density is under 0.001 electrons per bohr³.", "The remaining notes are on the crystal's structure and ground state.", "The crystal's relaxation moved far from the starting structure."]}, "run_times": {"this_property": ["Our DFT code, r²SCAN+rVV10 single point with Bader charges (10 atoms, 120 k-points): 14 s on 16 vCPUs (Intel Xeon)."]}}